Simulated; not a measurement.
{"title": "the first reaction of H₂O₂ near the Ge–Ge back bond of (*Ge)(*Si)(*SiH)GeH, on Si₀.₅Ge₀.₅(100)-(2×1), with one H on each dimer atom, at site 5", "sort": "an etchant's first reaction at a bond", "process": "chemical etching, by neutral molecules or atoms in a vacuum, with no ions, light or solvent", "equation": "the surface + H₂O₂(g) → H₂O (near the surface, with no covalent bond to it) + O (on a further Ge41 and its neighbour Ge46), with the surface's Ge36–Ge41 and Ge38–Ge46 parted", "notation": "A star marks an atom that is bound to the rest of the solid, a dot a dangling bond, and (g) one molecule or atom in the gas.", "surface": "Si₀.₅Ge₀.₅(100)-(2×1), with one H on each dimer atom.", "molecules": ["H₂O₂, hydrogen peroxide"], "method": {"slab": "The slab was cut from the bulk crystal, with 7 atomic layers and an H-capped back. The lowest 2 layers and their H are held. For this record DFT relaxed all but the 32 held atoms of the slab's 80 (Ge₂₈Si₂₈H₂₄), in a periodic cell of 11.07 by 11.07 Å at 90° (1.22 nm²) that is 25 Å high. The cell's sides and the held atoms' places were set beforehand, with our DFT code, another plane-wave PAW code.", "dft": "Plane-wave PAW DFT in VASP 6.6.1, with a cutoff of 500 eV, a 2×2 mesh of k-points shifted from Γ by 0.5 and 0.5 of a step, Gaussian smearing of 0.01 eV and a dipole correction. Each gas is one molecule in a box, at the same cutoff. The PAW datasets are VASP's Ge_GW, Ge_d, H_GW, O_GW_new and Si, whose projectors are applied in real space on slabs. Of an element's two, the one with the d shell as valence is for its atoms in the bonds that the search named, those that leave, those bound to N, O or F before the step, and a gas's. Structures were converged on r²SCAN+rVV10's own forces, to 0.03 eV/Å unless a doubt says otherwise, by our optimiser, in which a learned potential only chooses the next point. Each energy is then a single point from a fresh start, with its total moment held at a whole number. Where a closed shell on a slab had orbitals that polarise easily, or a narrow gap, a start with opposed moments was tried too, and a triplet if that won, if the gap was narrow or, in r²SCAN+rVV10, if one atom had filled and empty levels close together. A molecule with a small gap was tried at other total moments. Other methods began from r²SCAN+rVV10's moments, and on a slab kept an open shell's total. The lowest state is given, and that search can miss a lower one. The values in HSE06-D3(BJ), rev-vdW-DF2 and RPBE are such single points on r²SCAN+rVV10's structures, and not those methods' own minima or saddles. RPBE has no dispersion term, so can put a state that dispersion binds, as it does a large adsorbed molecule, far too high. Short launches in RPBE start each run, seed its spins, and print the charges of r²SCAN+rVV10's orbitals, which they then hold still. Their energies and forces, of which VASP can warn, aren't used. HSE06's exact exchange is on VASP's coarser grid (PRECFOCK = Fast), which by an estimate puts about 1% of such cases off by 0.02 to 0.05 eV, or over 10% of a small value.", "search": "Paths were searched with the potential PET-MAD (PET-MAD-S 1.6, learned from r²SCAN without spin), with D3(BJ) added. From 3 choices of reacting atoms it relaxed 112 poses with the bonds half made, tried to climb from 16 of them to saddles, and drove the bonds from 10 other starts, and found 19 paths, repeats included. The choices were of these sorts: end on; side on. 4 of the lowest paths were then tried in DFT. The record gives one that runs downhill from the gas if there is one, and otherwise the lowest, preferring those without side reactions. Each saddle has a negative curvature in DFT, and was followed down on both sides. A lower path, or another reaction altogether, may exist. Any barrier between the gas and the path's start wasn't searched for in DFT. Beside those counts, a second search from 40 new starts, with another learned potential, offered DFT no further path. Paths that begin after some other reaction were refused.", "zero_point_terms": "They are harmonic, from the vibrations of 11 atoms at and around the reacting bonds, with all the others held. DFT's are from central differences of 0.03 Å, which soften the turning of an X–H, so that a free H₂'s or HF's reads up to about 200i cm⁻¹. "}, "known_errors": ["Where 17 saddles from the same search were set against experiments, mostly for small molecules on silicon and metals, r²SCAN+rVV10's energy from the gas was off by 0.38 eV on average (70% of their mean size), and too low in 16. Against seven measured activation energies of eliminations from silanes, halodisilanes and germanes in the gas, r²SCAN+rVV10 with zero-point terms was off by 0.18 eV on average (8%), and missed our mark on the changes between like reactions (0.28 eV off, or about 100% of their mean size). On those molecules ωB97M-V (7%) and CCSD(T) (5%) met our marks. The highest step of one atom's removal didn't predict the measured activation energies of eight whole etches of Si and SiO₂, and missed our mark. Three of those, all by halogens or their atoms, had a stage for which no path to a stable product was found, and the other five were off by 0.8 eV on average (about 80%). These checks, and any counts of repeated searches, are from calculations in our DFT code, another code. The quickest 26 of 28 steps that were searched afresh in both codes had the same sort of outcome, though in one a search found only a part of the path. Their r²SCAN+rVV10 barriers and other energies differed by a mean 0.018 eV (under 2%), and by at most 0.05 eV but for two reaction energies (0.13 and 0.28 eV), whose searches probably found different products. The other 2 weren't compared.", "In a random 44 steps with a whole barrier, a harder search from another seed moved that by a mean 0.04 eV (3%), and lowered no highest saddle by over 0.05 eV, but in two it found only a barrier 0.3 or 0.5 eV (5 or 48%) higher. Of eight with a partial or stray path, it lowered one by 1.05 eV (75% of those barriers' mean). Of 11 with no barrier, it gave a saddle in one. ", "Energies are electronic ones, extrapolated to no smearing, with no zero-point, thermal or entropy terms and no spin–orbit coupling. They hold for this slab and coverage, and the slab's size wasn't varied for this case.", "Only this bond was searched, so the etchant may react more easily at another. "], "doubts": ["The alloy is one random arrangement, with each layer half Ge and every dimer Si–Ge, whereas Ge gathers at a real face.", "Some of these results are doubtful; see the notes after them."], "reacting_bonds": {"mechanism_searched": "A search for the cleavage of just this bond found no path from the whole etchant and surface. So this one asked only for one O–O bond's parting beside it, and the equation tells what followed.", "how_the_search_began": "end on", "bonds_to_break": ["O81–O82"], "pairs_that_the_search_drew_together": ["Ge46–O81"]}, "outcome": "One saddle was found on the path.", "values": [{"quantity": "barrier", "definition": "The energy of the saddle less that of the path's start.", "eV": {"r²SCAN+rVV10": 0.75, "HSE06-D3(BJ)": 1.17, "rev-vdW-DF2": 0.53, "RPBE": 0.69}, "agreement": "The slab's 3 methods with dispersion span 0.64 eV, or 85% of r²SCAN+rVV10's value.", "zero_point_term_to_add_eV": {"r²SCAN+rVV10": -0.08}}, {"quantity": "saddle's energy from the gas", "definition": "The energy of the saddle less that of the reactants apart. It's negative where the saddle lies below the gas's level.", "eV": {"r²SCAN+rVV10": 0.46, "HSE06-D3(BJ)": 0.92, "rev-vdW-DF2": 0.26, "RPBE": 0.82}, "agreement": "The slab's 3 methods with dispersion agree on the sign, and span 0.66 eV, or 143% of r²SCAN+rVV10's value. RPBE, without dispersion, has the same sign as r²SCAN+rVV10.", "zero_point_term_to_add_eV": {"r²SCAN+rVV10": -0.07}}, {"quantity": "reverse barrier", "definition": "The energy of the saddle less that of the path's end.", "eV": {"r²SCAN+rVV10": 1.96, "HSE06-D3(BJ)": 2.1, "rev-vdW-DF2": 1.9, "RPBE": 2.07}, "agreement": "The slab's 3 methods with dispersion span 0.20 eV, or 10% of r²SCAN+rVV10's value.", "zero_point_term_to_add_eV": {"r²SCAN+rVV10": -0.05}}, {"quantity": "largest rise", "definition": "Each method's own largest rise from one state to a later one, between the reactants and the products, among the states that it calculated. In r²SCAN+rVV10 it's from the path's start to the saddle.", "eV": {"r²SCAN+rVV10": 0.75, "HSE06-D3(BJ)": 1.17, "rev-vdW-DF2": 0.53, "RPBE": 0.82}, "agreement": "The slab's 3 methods with dispersion span 0.64 eV, or 85% of r²SCAN+rVV10's value.", "zero_point_term_to_add_eV": {"r²SCAN+rVV10": -0.08}}, {"quantity": "adsorption energy", "definition": "The energy of the path's start less that of the reactants apart. It's negative where the gas binds, before it reacts. Only places near the reacting sites were searched.", "eV": {"r²SCAN+rVV10": -0.3, "HSE06-D3(BJ)": -0.25, "rev-vdW-DF2": -0.27, "RPBE": 0.13}, "agreement": "The slab's 3 methods with dispersion agree on the sign, and span 0.05 eV, or 17% of r²SCAN+rVV10's value. RPBE, without dispersion, has the opposite sign to r²SCAN+rVV10.", "zero_point_term_to_add_eV": {"r²SCAN+rVV10": 0.01}}, {"quantity": "reaction energy", "definition": "The energy of the path's end less that of the reactants apart. It's negative where the step releases energy. The product is the minimum in which this path ends, and may not be the lowest.", "eV": {"r²SCAN+rVV10": -1.5, "HSE06-D3(BJ)": -1.18, "rev-vdW-DF2": -1.64, "RPBE": -1.25}, "agreement": "The slab's 3 methods with dispersion agree on the sign, and span 0.46 eV, or 31% of r²SCAN+rVV10's value. RPBE, without dispersion, has the same sign as r²SCAN+rVV10.", "zero_point_term_to_add_eV": {"r²SCAN+rVV10": -0.02}}], "rate_constants": {"about": "log₁₀ of rates in s⁻¹ over one saddle at one site, by harmonic transition-state theory. Each takes its method's energies, and r²SCAN+rVV10's quantum vibrations of the atoms that the zero-point terms cover, with those under 50 cm⁻¹ raised to that. The spread is that of the methods with dispersion. It isn't the whole error, since tunnelling, other paths, anharmonic motion and the other atoms' entropy are left out. None is given where a barrier is too low for the theory, or from a molecule that the method binds by under 3kT. They haven't been checked against measurements, and aren't rates of growth or etching.", "tables": [{"of": "From the gas over the saddle. It's for a free site and an ideal gas at 1 Torr, and holds while adsorbed molecules mostly desorb again. None is given where they would mostly fill the site.", "rates": [{"celsius": 25, "log10_per_second": {"r²SCAN+rVV10": -4.5, "HSE06-D3(BJ)": -12.4, "rev-vdW-DF2": -1.1, "RPBE": -10.6}, "spread_in_decades": 11.3}, {"celsius": 250, "log10_per_second": {"r²SCAN+rVV10": -1.2, "HSE06-D3(BJ)": -5.7, "rev-vdW-DF2": 0.7, "RPBE": -4.7}, "spread_in_decades": 6.4}, {"celsius": 600, "log10_per_second": {"r²SCAN+rVV10": 0.8, "HSE06-D3(BJ)": -1.9, "rev-vdW-DF2": 1.9, "RPBE": -1.3}, "spread_in_decades": 3.8}]}, {"of": "From the path's start over the saddle. The molecule can desorb instead, so this doesn't rank gases by how readily they react.", "rates": [{"celsius": 25, "log10_per_second": {"r²SCAN+rVV10": 0.3, "HSE06-D3(BJ)": -6.8, "rev-vdW-DF2": 4.1, "RPBE": null}, "spread_in_decades": 10.9}, {"celsius": 250, "log10_per_second": {"r²SCAN+rVV10": 5.3, "HSE06-D3(BJ)": 1.3, "rev-vdW-DF2": 7.5, "RPBE": null}, "spread_in_decades": 6.2}, {"celsius": 600, "log10_per_second": {"r²SCAN+rVV10": 8.0, "HSE06-D3(BJ)": 5.6, "rev-vdW-DF2": 9.3, "RPBE": null}, "spread_in_decades": 3.7}]}, {"of": "Backwards from the path's end over the saddle. ", "rates": [{"celsius": 25, "log10_per_second": {"r²SCAN+rVV10": -20.3, "HSE06-D3(BJ)": -22.8, "rev-vdW-DF2": -19.4, "RPBE": -22.2}, "spread_in_decades": 3.4}, {"celsius": 250, "log10_per_second": {"r²SCAN+rVV10": -6.4, "HSE06-D3(BJ)": -7.8, "rev-vdW-DF2": -5.8, "RPBE": -7.5}, "spread_in_decades": 2.0}, {"celsius": 600, "log10_per_second": {"r²SCAN+rVV10": 1.0, "HSE06-D3(BJ)": 0.2, "rev-vdW-DF2": 1.4, "RPBE": 0.4}, "spread_in_decades": 1.2}]}]}, "states": {"about": "All of these are r²SCAN+rVV10's, unless a key names another method. An atom's number is its place in the cell, and a bonded neighbour is any atom within about 1.3 times the sum of the covalent radii, which at a saddle can be a mere contact. Energies count from the surface before the step, with any arriving gas far away. An imaginary wavenumber is from DFT's curvature along a direction that the optimiser's model gave, so its size is roughly a lower limit. Stiff vibrations are the harmonic ones above 1300 cm⁻¹, of the atoms around the reacting bonds alone. An atom's moment is that within its Voronoi cell. A slab's gap and edges are those of the whole thin slab at its k-points, surface states and underside included, so they aren't the material's own. Those points omit Γ, so they can overstate even the slab's gap, and serve only to compare states. Where a molecule has no bound empty level, its LUMO is a state of its box. The dipole is the whole cell's, and is positive where its positive end is on top. Bader's charges are left out where their basins were doubtful, and on a slab with covalent bonds between like atoms, where their signs can mislead. Hirshfeld's are on another scale, and are usually several times smaller. ", "in_order": [{"state": "the surface before the step", "is": "a minimum", "stiff_vibrations_per_cm": [2058, 2160], "bonded_neighbours_Å": {"Ge46": "Si53 2.38, Ge38 2.44, Ge54 2.44, Ge33 2.46"}, "hirshfeld_charges_e": {"Ge46": -0.01}, "gap_eV": {"r²SCAN+rVV10": 1.68, "HSE06-D3(BJ)": 2.07}, "band_edges_from_the_vacuum_eV": {"r²SCAN+rVV10": {"highest_filled": -5.06, "lowest_empty": -3.38}, "HSE06-D3(BJ)": {"highest_filled": -5.26, "lowest_empty": -3.19}}, "dipole_e_Å": 0.01}, {"state": "the arriving gas", "is": "a molecule of H₂O₂", "lengths_Å": {"O81–O82": 1.45}, "stiff_vibrations_per_cm": [1326, 1430, 3721, 3733], "bonded_neighbours_Å": {"O81": "H83 0.97, O82 1.45", "O82": "H84 0.97, O81 1.45"}, "hirshfeld_charges_e": {"O81": -0.16, "O82": -0.16}, "homo_lumo_gap_eV": {"r²SCAN+rVV10": 5.91, "HSE06-D3(BJ)": 7.35}}, {"state": "the path's start", "is": "a minimum", "energy_eV": -0.3, "lengths_Å": {"O81–O82": 1.46, "Ge46–O81": 3.23}, "stiff_vibrations_per_cm": [1325, 1422, 1984, 2153, 3621, 3707], "bonded_neighbours_Å": {"Ge46": "Si53 2.38, Ge38 2.44, Ge54 2.45, Ge33 2.46", "O81": "H83 0.97, O82 1.46", "O82": "H84 0.97, O81 1.46"}, "hirshfeld_charges_e": {"Ge46": -0.01, "O81": -0.12, "O82": -0.14}, "gap_eV": {"r²SCAN+rVV10": 1.68, "HSE06-D3(BJ)": 2.07}, "dipole_e_Å": 0.08}, {"state": "the saddle", "is": "a saddle", "energy_eV": 0.46, "lengths_Å": {"O81–O82": 1.86, "Ge46–O81": 2.17}, "imaginary_wavenumber_per_cm": 496, "stiff_vibrations_per_cm": [2000, 2154, 3718, 3738], "bonded_neighbours_Å": {"Ge46": "O81 2.17, Si53 2.38, Ge54 2.48, Ge33 2.48, Ge38 2.62", "O81": "H83 0.97, Ge46 2.17", "O82": "H84 0.97"}, "hirshfeld_charges_e": {"Ge46": 0.05, "O81": -0.19, "O82": -0.22}, "moments_muB": {"cell": 0.0, "O82": 0.39, "Ge38": -0.14}, "gap_eV": {"r²SCAN+rVV10": 0.5, "HSE06-D3(BJ)": 0.74}, "dipole_e_Å": -0.13}, {"state": "the path's end", "is": "a minimum", "energy_eV": -1.5, "lengths_Å": {"O81–O82": 2.77, "Ge46–O81": 1.86}, "stiff_vibrations_per_cm": [1642, 2071, 2152, 3483, 3835], "bonded_neighbours_Å": {"Ge46": "O81 1.86, Si53 2.41, Ge54 2.47, Ge33 2.53", "O81": "Ge46 1.86, Ge41 1.87", "O82": "H84 0.96, H83 0.98"}, "hirshfeld_charges_e": {"Ge46": 0.13, "O81": -0.32, "O82": -0.32}, "moments_muB": {"cell": 0.0, "Ge38": -0.38, "Ge36": 0.37}, "gap_eV": {"r²SCAN+rVV10": 0.64, "HSE06-D3(BJ)": 0.93}, "dipole_e_Å": -0.31, "other_bonds_since_the_reactants": "Ge41–O81 and O82–H83 formed, and Ge36–Ge41, Ge38–Ge46 and O81–H83 parted"}]}, "structures": {"about": "Positions in Å of the reacting groups and the atoms that hold them, with the vacuum along +z. The minima and saddles are r²SCAN+rVV10's. The slab is periodic in its plane, so two bonded atoms may be printed a cell apart.", "the path's start": "Ge33 2.73 5.49 12.63; Ge38 -0.02 8.33 12.37; Ge41 4.23 4.09 13.99; Ge46 1.28 6.98 13.93; Si53 -0.54 6.05 15.15; Ge54 2.25 8.90 15.10; O81 2.86 5.72 16.44; O82 3.24 5.14 17.72; H83 2.74 6.65 16.69; H84 2.46 4.60 17.90", "the saddle": "Ge33 2.72 5.48 12.62; Ge38 0.04 8.30 12.43; Ge41 4.21 4.09 14.01; Ge46 1.39 6.88 14.17; Si53 -0.60 6.05 15.18; Ge54 2.23 9.02 15.12; O81 2.63 6.06 15.74; O82 3.27 4.99 17.12; H83 2.84 6.80 16.32; H84 2.38 4.69 17.34", "the path's end": "Ge33 2.73 5.48 12.53; Ge38 0.00 8.31 12.39; Ge41 3.87 4.44 14.52; Ge46 1.65 6.64 14.50; Si53 -0.57 6.01 15.24; Ge54 2.29 8.91 15.21; O81 2.76 5.56 15.52; O82 3.54 6.48 18.02; H83 3.23 6.11 17.17; H84 3.02 6.04 18.69"}, "notes_on_the_results": {"doubts": ["By the path's end, Ge36–Ge41, Ge38–Ge46 and O81–H83 parted too. The search didn't ask for that, and the energies include it."]}, "run_times": ["search for the step's paths with the learned potential PET-MAD and D3(BJ), 2 runs (84 atoms): 1,605 to 5,876 s each on 16 vCPUs (AMD EPYC, Intel Xeon).", "starts for a second search with the learned potential PET-MAD and D3(BJ), 2 runs (84 atoms): 112 to 269 s each on 8 vCPUs (AMD EPYC, Intel Xeon).", "searches for saddles and their ends with a learned potential, and not DFT, 2 runs (84 atoms): 51 to 213 s each on one shared H100.", "r²SCAN+rVV10 relaxation in VASP, with the learned potential PET-MAD choosing the steps, 10 runs (80 to 84 atoms): 299 to 912 s each on 32 vCPUs (AMD EPYC, Intel Xeon).", "r²SCAN+rVV10 single point in VASP, after a rough start in RPBE, 16 runs (80 to 84 atoms): 248 to 2,156 s each on 32 vCPUs (AMD EPYC, Intel Xeon).", "r²SCAN+rVV10 relaxation of a molecule in VASP, with the learned potential PET-MAD choosing the steps (4 atoms): 272 s on 8 vCPUs (AMD EPYC).", "r²SCAN+rVV10 single point of a molecule in VASP, after a rough start in RPBE (4 atoms): 99 s on 8 vCPUs (AMD EPYC).", "r²SCAN+rVV10 search for saddles and their ends in VASP, with the learned potential PET-MAD choosing the steps, 3 runs (84 atoms): 10,800 to 25,234 s each on 32 vCPUs (AMD EPYC, Intel Xeon).", "search for the lowest product with the learned potential PET-MAD and D3(BJ) (84 atoms): 326 s on 16 vCPUs (Intel Xeon).", "rev-vdW-DF2 single point of a molecule in VASP, after a rough start in RPBE (4 atoms): 37 s on 8 vCPUs (AMD EPYC).", "RPBE single point of a molecule in VASP, after a rough start in RPBE (4 atoms): 22 s on 8 vCPUs (AMD EPYC).", "HSE06-D3(BJ) single point of a molecule in VASP, after a rough start in RPBE (4 atoms): 30 s on 8 vCPUs (AMD EPYC).", "rev-vdW-DF2 single point in VASP, after a rough start in RPBE, 4 runs (80 to 84 atoms): 258 to 396 s each on 16 vCPUs (AMD EPYC, Intel Xeon).", "RPBE single point in VASP, after a rough start in RPBE, 4 runs (80 to 84 atoms): 121 to 237 s each on 16 vCPUs (AMD EPYC, Intel Xeon).", "HSE06-D3(BJ) single point in VASP, after a rough start in RPBE, 6 runs (80 to 84 atoms): 653 to 2,971 s each on 32 vCPUs (AMD EPYC, Intel Xeon).", "r²SCAN+rVV10 force constants by finite differences in VASP, 7 runs (80 to 84 atoms): 3,370 to 11,999 s each on 32 vCPUs (AMD EPYC, Intel Xeon).", "r²SCAN+rVV10 force constants by finite differences in VASP (4 atoms): 442 s on 8 vCPUs (AMD EPYC).", "rev-vdW-DF2 single point in VASP, after a rough start in RPBE, 2 runs (84 atoms): 383 to 1,183 s each on 32 vCPUs (AMD EPYC).", "RPBE single point in VASP, after a rough start in RPBE, 2 runs (84 atoms): 220 to 689 s each on 32 vCPUs (AMD EPYC, Intel Xeon).", "search for open lines to the bond with the learned potential PET-MAD and D3(BJ) (84 atoms): 487 s on 16 vCPUs (AMD EPYC).", "search for an intact product with the learned potential PET-MAD and D3(BJ) (84 atoms): 404 s on 16 vCPUs (AMD EPYC)."]}